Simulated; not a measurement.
{"formula": "AcPO4", "space_group": "P2_1/c", "property": "band gap", "method": {"name": "HSE06, without phonons or spin–orbit coupling, but for the values that name the coupling", "program": "dft"}, "notes": ["The change that spin–orbit coupling makes to the gap is from HSE06 made self-consistent with it.", "Coordinates of k are in the reciprocal axes of the conventional cell."], "caution": "The crystal's structure or ground state is in some doubt; see the notes after the results.", "values": {"band_gap_eV": 7.48, "gap_type": "indirect", "valence_top_at": "zone-boundary point k = (0.5, 0, 0)", "conduction_bottom_at": "Γ", "least_direct_gap_eV": 7.6, "least_direct_gap_at": "Γ", "band_gap_with_spin_orbit_eV": 7.48, "least_direct_gap_with_spin_orbit_eV": 7.61}, "structure": {"cell": {"a": 6.679, "b": 7.272, "c": 8.539, "beta": 126.91}, "sites": [["Ac", "4e", 0.1813, 0.1629, 0.2819], ["P", "4e", 0.3043, 0.666, 0.1935], ["O", "4e", 0.1157, 0.6717, 0.6205], ["O", "4e", 0.2006, 0.5121, 0.2498], ["O", "4e", 0.3195, 0.6122, 0.026], ["O", "4e", 0.428, 0.2191, 0.1346]], "relaxed_in": "r²SCAN", "starting_structure": "a guess, made by putting other elements into another crystal's structure, and relaxing or resizing it with learned potentials"}, "ground_state": {"method": "r²SCAN", "program": "dft", "energy_above_hull_meV_per_atom": 0, "band_gap_eV": 6.45, "band_gap_with_spin_orbit_eV": 6.45, "magnetic_order": "none"}, "notes_on_the_results": {"notes": ["The remaining notes are on the crystal's structure and ground state.", "Learned potentials relaxed some other structures of this formula and put them higher, and DFT didn't calculate them, so one may still be lower."], "on_the_method": {"known_error": "In our tests on 19 crystals other than halides to which it gave over 6 eV, HSE06 missed the measured gap, mostly an edge of absorption, by 0.65 eV on average, and was usually too narrow."}}, "run_times": {"this_property": ["HSE06 single point with band energies, 2 runs (24 atoms): 17 s (12 k-points, bands at 1 k-point) and 36 s (20 k-points, bands at 6 k-points) on 32 vCPUs (Intel Xeon).", "HSE06+SOC single point with band energies (24 atoms, 12 k-points, bands at 1 k-point): 9.7 min on 32 vCPUs (Intel Xeon).", "Together these used 5.6 vCPU-hours."]}}